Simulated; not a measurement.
{"step": "MoO2(NH)Cl* + H* → MoO2(NH)* + HCl*", "face": "β-Mo₂N(001)", "about": "Part of a network of reactions for the thermal atomic layer deposition of Mo2N on itself. The slab was cut from the crystal at rev-vdW-DF2's lattice (a = 4.244, c = 7.987 Å), and is 10.3 Å thick, with its lowest 67% of atoms held and Mo and N outermost. In rev-vdW-DF2 it had the lowest surface energy of 12 endings with the film's own formula, of 8 low-index faces that aren't polar, each in its smallest cell. In rev-vdW-DF2's tests of this slab with Cl, CO and an adatom, a finer k-mesh than the energies' moved an energy of adsorption by up to 0.03 eV (1.3%), a wider cell (where the site was the same) by 0.01 eV (0.4%), and more held layers by 0.01 eV (0.6%), where the percentages are of those energies' mean size. In rev-vdW-DF2 3.5% of the bulk crystal's phonon modes are imaginary, down to 125i cm⁻¹, so it may distort, though this slab didn't. By that functional's static energies this ending would take up more N wherever the film is stable, so a lone fragment here binds to a face that would probably be partly covered. Vibrations are taken on a rigid slab, so by the reduced mass the stretch of a bond to one of its N, other than H's, can be a quarter or more too low. The film is taken to be this form of the crystal, though it may grow in another, or be amorphous.", "method": "Plane-wave PAW DFT in our DFT code. rev-vdW-DF2 made the structures and vibrations, from starts that learned potentials proposed, and r²SCAN+rVV10, optB88-vdW and RPBE are single points on those structures. optB88-vdW is close kin to rev-vdW-DF2, so their agreement shows little, and RPBE has no dispersion, so it binds large fragments too weakly. A star marks what is adsorbed. Each fragment is alone in its cell on a clean face, where a film that grows is crowded and rough. Energies are electronic, with no zero-point energy unless they say so. The slab is Mo72N36, with its lowest 72 atoms held, in a cell of 1.08 nm² by 25 Å, with a dipole correction. Its k-mesh is 2×2 shifted for structures and 3×3 shifted for energies, which are extrapolated from a Gaussian smearing of 0.2 eV. Each energy had a search for lower electronic states. rev-vdW-DF2's also tested for a magnet, and the other methods have spin only where it found one. Reactants and products are each at their lowest found, and apart, from runs that aren't among those timed here.", "search": "The learned potential PET-MAD began 36 scans and 80 guesses with the bonds half made, and refined the lowest.", "known_errors": ["Against 9 binding energies of H, O and small molecules on Ru, Rh and Ir, derived from measurements, the mean absolute error was 0.33 eV (29% of the mean size) in rev-vdW-DF2, 0.49 (43%) in r²SCAN+rVV10, 0.33 (29%) in optB88-vdW and 0.29 (25%) in RPBE. In rev-vdW-DF2, all of them were too strong. RPBE's error is mostly that of NH₃ and two alkanes, which it binds too weakly or not at all. In rev-vdW-DF2, 7 differences between them of over 0.2 eV (0.61 on average) were 25% off, and 100% had the right sign. So rev-vdW-DF2 missed our pass mark (0.2 eV and 25%, with differences under 50% off and 85% right in sign). Trends between faces are barely tested. No measured case had a halogen, a precursor or a large ligand, or was on Mo or a compound.", "In all 26 whole reactions that were checked against tabulated enthalpies (of metal halides, carbonyls and RuO₄), all four methods put the way from the gaseous precursor to the film too far uphill, by a mean 1.6 to 1.9 eV a molecule (47% to 57% of the mean size). Their spread doesn't show this error, and how it's shared among the steps is unknown.", "A random 162 steps were searched again on PET-MAD alone, about three times as hard and from another seed. In rev-vdW-DF2 its top was over 0.1 eV lower (about 14% of a typical barrier) in 24, and that much higher in 11. Only 10 of the lower ones were converged saddles that lead to the products, and those were at most 0.5 eV lower.", "As a test of the program alone, VASP made r²SCAN+rVV10 single points on the same structures for 1099 steps of smaller fragments without spin. Its barriers differed from our DFT code's by a mean 0.004 eV (0.6% of their mean size), and by at most 0.03."], "outcome": "Its barrier is unknown, which doesn't show that the step is slow. The search with the potential found no path from these reactants to these products.", "reaction_energy_eV": {"rev-vdW-DF2": 2.12, "r²SCAN+rVV10": 2.29, "optB88-vdW": 2.08, "RPBE": 1.88, "range": "0.41 eV, 20% of their mean size (0.21 eV without RPBE)", "signs": "agree"}, "doubts": ["Some of these results are doubtful; see the notes after them."], "notes_on_the_results": {"doubts": ["MoO2(NH)Cl* had the program's warning on its electronic state: density in vacuum."]}, "run_times": ["a search for a fragment's poses with the learned potential PET-MAD (114 atoms): 1,569 s on 16 vCPUs (Intel Xeon).", "a search for a step's saddles with the learned potential PET-MAD (115 atoms): 2,070 s on 16 vCPUs (Intel Xeon)."]}